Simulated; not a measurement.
{"formula": "Mg", "space_group": "P6_3/mmc", "property": "the elastic constants, and the bulk, shear and Young's moduli, in a hybrid", "method": {"name": "small strains in a hybrid, starting from the crystal as relaxed in HSEsol", "program": "dft", "run_in": "HSEsol", "as_run": ["The DFT code strained the relaxed crystal in HSEsol. Its stresses are corrected for a coarse k-mesh by runs of r²SCAN. r²SCAN has next to no gap there, so that correction is rough."], "in_general": "The crystal is strained slightly along each independent direction, in the hybrid that relaxed it and its own magnetic order. Each cell's atoms are relaxed on a coarse k-mesh, and r²SCAN's change of stress on a fine one corrects for that, except in a magnetic or correlated insulator, or where a strain nearly closes r²SCAN's gap. The moduli are Hill's means at 0 K. The DFT code relaxes the crystal and each strained cell's atoms, and gives the stresses. Our own scripts combine them and fit the constants."}, "caution": "Some of these results are doubtful; see the notes after them.", "values": {"bulk_modulus_in_GPa": 38, "shear_modulus_in_GPa": 21, "Young's_modulus_in_GPa": 53}, "structure": {"cell": {"a": 3.197, "c": 5.091}, "sites": [["Mg", "2c", "1/3", "2/3", 0.25]], "relaxed_in": "HSEsol", "starting_structure": "a measured one from the Crystallography Open Database"}, "notes_on_the_results": {"notes": ["The DFT code strained the relaxed crystal in HSEsol. Its stresses are corrected for a coarse k-mesh by runs of r²SCAN. r²SCAN has next to no gap there, so that correction is rough.", "Elastic constants in GPa (atoms relaxed under strains of about 2%, x along a and y in the plane of a and b): C₁₁ = 63.2, C₁₂ = 27.3, C₁₃ = 22.5, C₃₃ = 73.7, C₄₄ = 22.8.", "A polycrystal, by Hill's mean: bulk modulus 38.3 GPa, shear modulus 21.0 GPa, Young's modulus 53.3 GPa, Poisson's ratio 0.27.", "With 1,764 k-points on the coarse mesh in place of 1,152, the bulk and shear moduli are 38.3 and 21.0 GPa, and single strains' stiffnesses move by up to 3%.", "Held at the hybrid's lattice and not its own, and with its atoms relaxed, r²SCAN gives a bulk modulus of 40.0 GPa and a shear modulus of 22.3 GPa."], "on_the_method": {"caveats": ["With 1,764 k-points on the coarse mesh in place of 1,152, the bulk and shear moduli are 38.3 and 21.0 GPa, and single strains' stiffnesses move by up to 3%."]}}, "run_times": {"this_calculation": ["r²SCAN relaxation in a fixed cell for the elastic constants, 5 runs (2 atoms, 10,816 k-points): from 3 s (1 step) to 27 s (3 steps) on 16 vCPUs (AMD EPYC), summing to 60 s.", "HSEsol relaxation in a fixed cell for the elastic constants, 4 runs (2 atoms, 1,152 k-points): from 11 s (1 step) to 63 s (2 steps) on 16 vCPUs (AMD EPYC), summing to 2.9 min.", "r²SCAN single point for the elastic constants, 10 runs (2 atoms): from 1 s (1,152 k-points) to 6 s (1,764 k-points) on 4 vCPUs, summing to 32 s.", "r²SCAN single point for the elastic constants, 2 runs (2 atoms, 10,816 k-points): 6 to 9 s each on 16 vCPUs (AMD EPYC).", "HSEsol single point for the elastic constants, 4 runs (2 atoms, 1,764 k-points): 20 to 74 s each on 16 vCPUs (Intel Xeon), summing to 3.0 min.", "Together these used 1.9 vCPU-hours."]}}